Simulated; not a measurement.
{"material": "Hg₀.₂₅Zn₀.₇₅S₀.₉₃₇₅Te₀.₀₆₂₅/AlAs₀.₈₁₂₅Sb₀.₁₈₇₅ on GaAs(110)", "family": "junctions between semiconductors of different families", "design": {"substrate": "GaAs", "face": "110", "first": "Hg0.25Zn0.75S0.9375Te0.0625", "second": "AlAs0.8125Sb0.1875"}, "junction": "Hg₀.₂₅Zn₀.₇₅S₀.₉₃₇₅Te₀.₀₆₂₅/AlAs₀.₈₁₂₅Sb₀.₁₈₇₅ on GaAs(110)", "substrate": "GaAs", "face": "110", "method": "VASP. Each layer is strained to the substrate's lattice and relaxed in r²SCAN+rVV10. Its band edges are HSE06's, plus the shift that spin–orbit coupling gives the valence edge in r²SCAN. A superlattice of the two, relaxed in r²SCAN, lines them up. An alloy's conduction edge is the centre of its lowest unfolded valley. Its valence edge comes from the centre of its cell's three top levels, split again by the standard three-band formula, with its parents' calculated splitting under this strain and the cell's own strength of spin–orbit coupling.", "check_against_measurements": {"summary": "Against 14 measured junctions between families, the barrier for holes missed by 0.38 eV on average and by up to 0.75. Ten have germanium or its tin alloy as one side, six of them from one laboratory, and all ten steps came out too large in size. Only two join a III–V to a II–VI, and both came out about 0.2 eV too small. The other two, with silicon and copper chloride, came out 0.6 eV too small, and silicon-rich layers were left out of these rules after that was seen. Ten were measured on (001), where the offset depends on the interface's make-up, and all were calculated on (110). Barriers for electrons missed by 0.34 on average, their changes were no better than predicting none, and the gaps weren't scored.", "properties": {"barrier for holes": {"bar": "missed, with values 0.38 eV off on average against a bar of 0.34, though its error in a change is 0.17 where predicting no change has 0.49", "least_change_taken_as_resolved": "0.65 eV"}}, "failed": {"barrier for electrons": "an error in a change of 0.34 eV, against a bar of 0.17 and 0.33 for predicting no change"}}, "limits": "The atoms are at rest and the interfaces abrupt. Each layer is taken as coherent and uniform, whether or not it could be grown so. This method's gaps are mostly too small, by up to about 0.3 eV in cubic III–V compounds, 0.5 in cubic II–VI ones and 0.9 in ZnO, so it can close a narrow gap that is really open. Real interfaces between families mix and dope each other, which is left out. Against the centre of the top levels in cells of 256 atoms, in r²SCAN without spin–orbit coupling, an alloy's valence edge was mostly within 0.04 eV, but up to 0.12 too low in alloys of very unlike anions, whose highest, partly localised level lay up to 0.18 above it. The small cell also mixes the valleys, so the conduction edge can lie 0.3 eV above the cell's lowest level, and is then uncertain by about 0.1.", "definition": "A barrier is the step in energy that a carrier meets in passing from the first layer into the second, as the mean of the superlattice's two interfaces. For electrons it is the second layer's conduction edge less the first's, and for holes the first layer's valence edge less the second's.", "barriers_eV": {"HSE06": {"electrons": 0.483, "holes": -0.854}, "HSE06 with spin–orbit coupling": {"electrons": 0.483, "holes": -0.901}}, "alignment_as_calculated": "of type II, with electrons in the first layer and holes in the second, whose edges lie 0.92 eV apart, though its smaller barrier is near enough to zero for the method's error to change the type", "first_layer": {"material": "Hg0.25Zn0.75S0.9375Te0.0625", "cell": "one special quasirandom structure of 32 atoms", "unstrained_a_by_Vegards_law_A": 5.549, "mean_strain_in_plane_percent": 1.84, "strain_along_growth_axis_percent": -1.62, "mean_tensile_stress_in_plane_GPa": 2.4, "mean_bond_lengths_A": {"Hg–S": 2.554, "Hg–Te": 2.718, "Zn–S": 2.364, "Zn–Te": 2.586}, "band_gap_eV": {"HSE06": 1.869, "HSE06 with spin–orbit coupling": 1.82}, "HSE06_valleys_above_conduction_edge_eV": {"Γ": [0.0], "L": [1.39, 1.31, 1.64, 1.56], "X": [1.97, 1.93, 1.87], "Δ": [2.06, 2.02, 1.95]}, "splitting_of_top_two_valence_bands_from_its_parents_under_this_strain_eV": 0.121, "small_cells_own_highest_level_above_the_valence_edge_eV": 0.161, "structure_before_relaxing": {"cell_A": [[7.992, 0.0, 0.0], [0.0, 11.302, 0.0], [0.0, 0.0, 7.762]], "symbols": ["Hg", "S", "Zn", "S", "Zn", "Te", "Zn", "S", "Hg", "S", "Hg", "S", "Zn", "S", "Zn", "S", "Hg", "S", "Zn", "S", "Zn", "S", "Zn", "S", "Zn", "S", "Zn", "S", "Zn", "S", "Zn", "S"], "positions_A": [[0.0, 0.0, 0.97], [0.0, 1.413, 2.911], [1.998, 2.826, 2.911], [1.998, 4.238, 0.97], [0.0, 0.0, 4.851], [0.0, 1.413, 6.792], [1.998, 2.826, 6.792], [1.998, 4.238, 4.851], [0.0, 5.651, 0.97], [0.0, 7.064, 2.911], [1.998, 8.476, 2.911], [1.998, 9.889, 0.97], [0.0, 5.651, 4.851], [0.0, 7.064, 6.792], [1.998, 8.476, 6.792], [1.998, 9.889, 4.851], [3.996, 0.0, 0.97], [3.996, 1.413, 2.911], [5.994, 2.826, 2.911], [5.994, 4.238, 0.97], [3.996, 0.0, 4.851], [3.996, 1.413, 6.792], [5.994, 2.826, 6.792], [5.994, 4.238, 4.851], [3.996, 5.651, 0.97], [3.996, 7.064, 2.911], [5.994, 8.476, 2.911], [5.994, 9.889, 0.97], [3.996, 5.651, 4.851], [3.996, 7.064, 6.792], [5.994, 8.476, 6.792], [5.994, 9.889, 4.851]]}, "structure_after_relaxing": {"cell_A": [[7.992, 0.0, 0.0], [0.0, 11.302, 0.0], [0.0, 0.0, 7.72]], "symbols": ["Hg", "S", "Zn", "S", "Zn", "Te", "Zn", "S", "Hg", "S", "Hg", "S", "Zn", "S", "Zn", "S", "Hg", "S", "Zn", "S", "Zn", "S", "Zn", "S", "Zn", "S", "Zn", "S", "Zn", "S", "Zn", "S"], "positions_A": [[-0.046, -0.141, 1.079], [0.0, 1.563, 3.012], [2.016, 2.861, 2.96], [2.159, 4.211, 0.999], [-0.022, -0.096, 4.709], [-0.002, 1.568, 6.686], [2.168, 2.992, 6.716], [2.016, 4.36, 4.807], [-0.009, 5.581, 0.898], [-0.137, 7.027, 3.012], [2.042, 8.325, 2.982], [2.041, 9.721, 0.868], [-0.025, 5.611, 4.85], [0.005, 7.167, 6.606], [2.024, 8.427, 6.671], [2.029, 10.011, 4.905], [4.016, 0.037, 0.952], [3.998, 1.534, 3.018], [5.979, 2.846, 2.965], [5.841, 4.173, 0.994], [4.013, 0.016, 4.811], [4.0, 1.543, 6.612], [5.826, 2.97, 6.724], [5.975, 4.318, 4.827], [4.023, 5.659, 0.949], [4.14, 6.927, 2.912], [5.959, 8.395, 2.968], [5.935, 9.614, 0.982], [4.017, 5.636, 4.841], [3.996, 7.05, 6.728], [5.97, 8.421, 6.682], [5.955, 9.901, 4.796]]}}, "second_layer": {"material": "AlAs0.8125Sb0.1875", "cell": "one special quasirandom structure of 32 atoms", "unstrained_a_by_Vegards_law_A": 5.759, "mean_strain_in_plane_percent": -1.88, "strain_along_growth_axis_percent": 1.27, "mean_tensile_stress_in_plane_GPa": -2.9, "mean_bond_lengths_A": {"Al–As": 2.447, "Al–Sb": 2.595}, "band_gap_eV": {"HSE06": 1.498, "HSE06 with spin–orbit coupling": 1.402}, "HSE06_valleys_above_conduction_edge_eV": {"X": [0.21, 0.21, 0.0], "Δ": [0.33, 0.33, 0.16], "L": [1.12, 1.12, 0.8, 0.8], "Γ": [1.01]}, "splitting_of_top_two_valence_bands_from_its_parents_under_this_strain_eV": 0.136, "small_cells_own_highest_level_above_the_valence_edge_eV": 0.148, "structure_before_relaxing": {"cell_A": [[7.992, 0.0, 0.0], [0.0, 11.302, 0.0], [0.0, 0.0, 8.237]], "symbols": ["Al", "As", "Al", "As", "Al", "As", "Al", "As", "Al", "As", "Al", "As", "Al", "As", "Al", "Sb", "Al", "As", "Al", "As", "Al", "As", "Al", "Sb", "Al", "As", "Al", "As", "Al", "As", "Al", "Sb"], "positions_A": [[0.0, 0.0, 1.03], [0.0, 1.413, 3.089], [1.998, 2.826, 3.089], [1.998, 4.238, 1.03], [0.0, 0.0, 5.148], [0.0, 1.413, 7.208], [1.998, 2.826, 7.208], [1.998, 4.238, 5.148], [0.0, 5.651, 1.03], [0.0, 7.064, 3.089], [1.998, 8.476, 3.089], [1.998, 9.889, 1.03], [0.0, 5.651, 5.148], [0.0, 7.064, 7.208], [1.998, 8.476, 7.208], [1.998, 9.889, 5.148], [3.996, 0.0, 1.03], [3.996, 1.413, 3.089], [5.994, 2.826, 3.089], [5.994, 4.238, 1.03], [3.996, 0.0, 5.148], [3.996, 1.413, 7.208], [5.994, 2.826, 7.208], [5.994, 4.238, 5.148], [3.996, 5.651, 1.03], [3.996, 7.064, 3.089], [5.994, 8.476, 3.089], [5.994, 9.889, 1.03], [3.996, 5.651, 5.148], [3.996, 7.064, 7.208], [5.994, 8.476, 7.208], [5.994, 9.889, 5.148]]}, "structure_after_relaxing": {"cell_A": [[7.992, 0.0, 0.0], [0.0, 11.302, 0.0], [0.0, 0.0, 8.248]], "symbols": ["Al", "As", "Al", "As", "Al", "As", "Al", "As", "Al", "As", "Al", "As", "Al", "As", "Al", "Sb", "Al", "As", "Al", "As", "Al", "As", "Al", "Sb", "Al", "As", "Al", "As", "Al", "As", "Al", "Sb"], "positions_A": [[0.014, -0.014, 1.031], [0.021, 1.428, 3.034], [1.998, 2.868, 3.07], [1.998, 4.223, 1.031], [-0.001, 0.192, 5.155], [0.021, 1.428, 7.276], [1.998, 2.868, 7.239], [1.998, 4.22, 5.155], [0.007, 5.615, 1.031], [0.015, 7.019, 3.043], [1.998, 8.43, 2.975], [1.998, 9.882, 1.031], [0.096, 5.74, 5.155], [0.015, 7.019, 7.267], [1.998, 8.43, 7.335], [1.998, 9.867, 5.155], [3.981, -0.014, 1.031], [3.975, 1.428, 3.034], [5.994, 2.785, 2.976], [5.994, 4.235, 1.031], [3.997, 0.192, 5.155], [3.975, 1.428, 7.276], [5.994, 2.785, 7.334], [5.994, 4.218, 5.155], [3.988, 5.615, 1.031], [3.981, 7.019, 3.043], [5.994, 8.409, 2.99], [5.994, 9.88, 1.031], [3.9, 5.74, 5.155], [3.981, 7.019, 7.267], [5.994, 8.409, 7.32], [5.994, 9.867, 5.155]]}}, "superlattice_before_relaxing": {"cell_A": [[7.992, 0.0, 0.0], [0.0, 11.302, 0.0], [0.0, 0.0, 31.936]], "symbols": ["Hg", "S", "Zn", "S", "Zn", "Te", "Zn", "S", "Hg", "S", "Hg", "S", "Zn", "S", "Zn", "S", "Hg", "S", "Zn", "S", "Zn", "S", "Zn", "S", "Zn", "S", "Zn", "S", "Zn", "S", "Zn", "S", "Hg", "S", "Zn", "S", "Zn", "Te", "Zn", "S", "Hg", "S", "Hg", "S", "Zn", "S", "Zn", "S", "Hg", "S", "Zn", "S", "Zn", "S", "Zn", "S", "Zn", "S", "Zn", "S", "Zn", "S", "Zn", "S", "Al", "As", "Al", "As", "Al", "As", "Al", "As", "Al", "As", "Al", "As", "Al", "As", "Al", "Sb", "Al", "As", "Al", "As", "Al", "As", "Al", "Sb", "Al", "As", "Al", "As", "Al", "As", "Al", "Sb", "Al", "As", "Al", "As", "Al", "As", "Al", "As", "Al", "As", "Al", "As", "Al", "As", "Al", "Sb", "Al", "As", "Al", "As", "Al", "As", "Al", "Sb", "Al", "As", "Al", "As", "Al", "As", "Al", "Sb"], "positions_A": [[7.946, 11.161, 1.079], [0.0, 1.563, 3.012], [2.016, 2.861, 2.96], [2.159, 4.211, 0.999], [7.969, 11.206, 4.709], [7.989, 1.568, 6.686], [2.168, 2.992, 6.716], [2.016, 4.36, 4.807], [7.983, 5.581, 0.898], [7.855, 7.027, 3.012], [2.042, 8.325, 2.982], [2.041, 9.721, 0.868], [7.967, 5.611, 4.85], [0.005, 7.167, 6.606], [2.024, 8.427, 6.671], [2.029, 10.011, 4.905], [4.016, 0.037, 0.952], [3.998, 1.534, 3.018], [5.979, 2.846, 2.965], [5.841, 4.173, 0.994], [4.013, 0.016, 4.811], [4.0, 1.543, 6.612], [5.826, 2.97, 6.724], [5.975, 4.318, 4.827], [4.023, 5.659, 0.949], [4.14, 6.927, 2.912], [5.959, 8.395, 2.968], [5.935, 9.614, 0.982], [4.017, 5.636, 4.841], [3.996, 7.05, 6.728], [5.97, 8.421, 6.682], [5.955, 9.901, 4.796], [7.946, 11.161, 8.799], [0.0, 1.563, 10.732], [2.016, 2.861, 10.68], [2.159, 4.211, 8.719], [7.969, 11.206, 12.429], [7.989, 1.568, 14.406], [2.168, 2.992, 14.436], [2.016, 4.36, 12.527], [7.983, 5.581, 8.618], [7.855, 7.027, 10.732], [2.042, 8.325, 10.702], [2.041, 9.721, 8.588], [7.967, 5.611, 12.57], [0.005, 7.167, 14.326], [2.024, 8.427, 14.391], [2.029, 10.011, 12.625], [4.016, 0.037, 8.672], [3.998, 1.534, 10.738], [5.979, 2.846, 10.685], [5.841, 4.173, 8.714], [4.013, 0.016, 12.531], [4.0, 1.543, 14.332], [5.826, 2.97, 14.444], [5.975, 4.318, 12.547], [4.023, 5.659, 8.669], [4.14, 6.927, 10.632], [5.959, 8.395, 10.688], [5.935, 9.614, 8.702], [4.017, 5.636, 12.561], [3.996, 7.05, 14.448], [5.97, 8.421, 14.402], [5.955, 9.901, 12.516], [0.014, 11.288, 16.471], [0.021, 1.428, 18.474], [1.998, 2.868, 18.511], [1.998, 4.223, 16.471], [7.991, 0.192, 20.595], [0.021, 1.428, 22.716], [1.998, 2.868, 22.68], [1.998, 4.22, 20.595], [0.007, 5.615, 16.471], [0.015, 7.019, 18.483], [1.998, 8.43, 18.415], [1.998, 9.882, 16.471], [0.096, 5.74, 20.595], [0.015, 7.019, 22.707], [1.998, 8.43, 22.775], [1.998, 9.867, 20.595], [3.981, 11.288, 16.471], [3.975, 1.428, 18.474], [5.994, 2.785, 18.416], [5.994, 4.235, 16.471], [3.997, 0.192, 20.595], [3.975, 1.428, 22.716], [5.994, 2.785, 22.774], [5.994, 4.218, 20.595], [3.988, 5.615, 16.471], [3.981, 7.019, 18.483], [5.994, 8.409, 18.43], [5.994, 9.88, 16.471], [3.9, 5.74, 20.595], [3.981, 7.019, 22.707], [5.994, 8.409, 22.76], [5.994, 9.867, 20.595], [0.014, 11.288, 24.719], [0.021, 1.428, 26.722], [1.998, 2.868, 26.758], [1.998, 4.223, 24.719], [7.991, 0.192, 28.843], [0.021, 1.428, 30.964], [1.998, 2.868, 30.927], [1.998, 4.22, 28.843], [0.007, 5.615, 24.719], [0.015, 7.019, 26.731], [1.998, 8.43, 26.663], [1.998, 9.882, 24.719], [0.096, 5.74, 28.843], [0.015, 7.019, 30.955], [1.998, 8.43, 31.023], [1.998, 9.867, 28.843], [3.981, 11.288, 24.719], [3.975, 1.428, 26.722], [5.994, 2.785, 26.664], [5.994, 4.235, 24.719], [3.997, 0.192, 28.843], [3.975, 1.428, 30.964], [5.994, 2.785, 31.022], [5.994, 4.218, 28.843], [3.988, 5.615, 24.719], [3.981, 7.019, 26.731], [5.994, 8.409, 26.678], [5.994, 9.88, 24.719], [3.9, 5.74, 28.843], [3.981, 7.019, 30.955], [5.994, 8.409, 31.008], [5.994, 9.867, 28.843]]}, "superlattice_after_relaxing": {"cell_A": [[7.992, 0.0, 0.0], [0.0, 11.302, 0.0], [0.0, 0.0, 31.936]], "symbols": ["Hg", "S", "Zn", "S", "Zn", "Te", "Zn", "S", "Hg", "S", "Hg", "S", "Zn", "S", "Zn", "S", "Hg", "S", "Zn", "S", "Zn", "S", "Zn", "S", "Zn", "S", "Zn", "S", "Zn", "S", "Zn", "S", "Hg", "S", "Zn", "S", "Zn", "Te", "Zn", "S", "Hg", "S", "Hg", "S", "Zn", "S", "Zn", "S", "Hg", "S", "Zn", "S", "Zn", "S", "Zn", "S", "Zn", "S", "Zn", "S", "Zn", "S", "Zn", "S", "Al", "As", "Al", "As", "Al", "As", "Al", "As", "Al", "As", "Al", "As", "Al", "As", "Al", "Sb", "Al", "As", "Al", "As", "Al", "As", "Al", "Sb", "Al", "As", "Al", "As", "Al", "As", "Al", "Sb", "Al", "As", "Al", "As", "Al", "As", "Al", "As", "Al", "As", "Al", "As", "Al", "As", "Al", "Sb", "Al", "As", "Al", "As", "Al", "As", "Al", "Sb", "Al", "As", "Al", "As", "Al", "As", "Al", "Sb"], "positions_A": [[7.952, 11.334, 0.712], [0.001, 1.356, 2.99], [2.011, 2.643, 3.014], [2.111, 4.043, 1.044], [7.97, 11.03, 4.702], [7.999, 1.407, 6.683], [2.181, 2.831, 6.743], [2.022, 4.193, 4.826], [7.978, 5.609, 0.755], [7.842, 6.85, 3.043], [2.017, 8.147, 3.021], [2.001, 9.723, 0.988], [7.97, 5.45, 4.885], [0.008, 6.993, 6.66], [2.023, 8.269, 6.711], [2.029, 9.836, 4.943], [4.016, 0.079, 0.78], [4.001, 1.347, 3.07], [5.989, 2.633, 3.055], [5.894, 4.007, 1.094], [4.012, -0.152, 4.863], [4.009, 1.372, 6.676], [5.834, 2.808, 6.76], [5.974, 4.157, 4.865], [4.02, 5.478, 0.958], [4.138, 6.774, 2.93], [5.968, 8.248, 3.001], [5.989, 9.608, 1.076], [4.019, 5.484, 4.867], [3.996, 6.888, 6.765], [5.974, 8.255, 6.716], [5.955, 9.73, 4.84], [7.952, 11.035, 8.824], [0.002, 1.428, 10.78], [2.019, 2.722, 10.714], [2.162, 4.052, 8.748], [7.966, 11.08, 12.473], [7.978, 1.401, 14.498], [2.138, 2.894, 14.517], [2.021, 4.213, 12.562], [7.988, 5.435, 8.695], [7.853, 6.873, 10.831], [2.038, 8.171, 10.74], [2.038, 9.569, 8.628], [7.966, 5.464, 12.676], [-0.005, 7.038, 14.486], [1.984, 8.449, 14.512], [2.019, 9.884, 12.635], [4.01, -0.114, 8.758], [4.0, 1.393, 10.829], [5.979, 2.711, 10.708], [5.845, 4.021, 8.743], [4.014, -0.119, 12.627], [3.993, 1.367, 14.516], [5.831, 2.886, 14.518], [5.968, 4.166, 12.57], [4.023, 5.504, 8.707], [4.14, 6.776, 10.675], [5.96, 8.247, 10.7], [5.946, 9.467, 8.727], [4.018, 5.497, 12.616], [3.99, 7.044, 14.466], [5.995, 8.463, 14.486], [5.962, 9.776, 12.501], [0.005, 11.246, 16.655], [0.016, 1.576, 18.485], [2.001, 3.028, 18.468], [2.015, 4.371, 16.426], [7.984, 0.343, 20.596], [0.018, 1.574, 22.704], [1.999, 3.005, 22.659], [1.992, 4.346, 20.575], [0.001, 5.738, 16.415], [0.014, 7.147, 18.428], [2.007, 8.553, 18.403], [2.024, 9.927, 16.425], [0.092, 5.868, 20.537], [0.014, 7.157, 22.643], [1.999, 8.565, 22.746], [1.991, 10.013, 20.572], [3.984, 11.376, 16.459], [3.973, 1.573, 18.411], [5.987, 2.946, 18.344], [5.966, 4.388, 16.388], [3.998, 0.33, 20.531], [3.976, 1.567, 22.652], [5.991, 2.926, 22.751], [5.997, 4.337, 20.559], [3.985, 5.783, 16.439], [3.974, 7.138, 18.477], [5.976, 8.52, 18.414], [5.961, 9.924, 16.432], [3.9, 5.851, 20.574], [3.981, 7.151, 22.676], [5.991, 8.544, 22.738], [5.995, 10.004, 20.57], [0.013, 11.417, 24.674], [0.022, 1.551, 26.666], [1.997, 2.998, 26.736], [1.998, 4.364, 24.7], [7.99, 0.305, 28.761], [0.016, 1.697, 30.758], [2.028, 3.041, 30.917], [2.007, 4.375, 28.813], [0.008, 5.757, 24.648], [0.017, 7.179, 26.638], [2.0, 8.586, 26.652], [2.001, 10.018, 24.693], [0.106, 5.883, 28.711], [0.028, 7.218, 30.756], [2.066, 8.496, 31.049], [2.009, 9.986, 28.872], [3.984, 11.423, 24.639], [3.98, 1.57, 26.624], [6.001, 2.921, 26.65], [5.994, 4.376, 24.702], [4.003, 0.305, 28.699], [3.989, 1.64, 30.73], [5.974, 2.96, 31.019], [5.994, 4.387, 28.824], [3.989, 5.759, 24.692], [3.982, 7.177, 26.694], [5.994, 8.564, 26.686], [5.992, 10.013, 24.705], [3.899, 5.902, 28.795], [3.978, 7.005, 30.987], [5.938, 8.443, 31.06], [5.987, 9.978, 28.907]]}, "run_times": ["r²SCAN+rVV10 relaxation of a strained layer in VASP, 2 runs (32 atoms): 953 to 2,740 s each on 16 vCPUs (AMD EPYC).", "r²SCAN and HSE06 levels of a strained layer in VASP, 2 runs (32 atoms): 432 to 4,329 s each on 16 vCPUs (Intel Xeon).", "r²SCAN levels of a strained layer, without and with spin–orbit coupling, in VASP, 2 runs (32 atoms): 278 to 834 s each on 16 vCPUs (AMD EPYC, Intel Xeon).", "r²SCAN relaxation of the superlattice in VASP (128 atoms): 3,446 s on 60 vCPUs (AMD EPYC)."]}